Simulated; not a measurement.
{"material": "amorphous C₈₅Si₁₅ at 2.808 g/cm³", "nominal_atomic_percent": {"C": 85.0, "Si": 15.0}, "how_its_cells_were_made": "Learned potentials (NEPs) cooled 6 melts of about 100 atoms (starting temperature 4700 to 5000 K) at 160 to 690 K/ps, at the stated density. Of several coolings of each, the amorphous one of lowest energy was annealed by the learned potential PET-MAD. The amorphous ones were 5 from NEP89. VASP, in r²SCAN+rVV10 without spin, then relaxed each glass's atoms at 0 K. Springs hindered gas molecules from forming while it was hot. The density is an input. So fast a quench leaves far more dangling bonds than a real film has, and the composition may really crystallise or unmix.", "remarks": ["Some of these results are doubtful; see the notes after them."], "cell": "Number 4 of 5. One cell's values scatter about the glass's.", "atoms_in_the_cell": {"C": 85, "Si": 15}, "structure": {"method": "A learned potential's quench, last relaxed in r²SCAN+rVV10 by our DFT code.", "cubic_cell_side_angstrom": 9.483, "positions_angstrom": {"C": [[2.5, 2.08, 2.7], [5.5, 2.3, 8.87], [4.88, 6.24, 7.59], [6.5, 4.35, 2.31], [3.63, 0.41, 7.86], [9.2, 3.33, 4.99], [5.17, 6.04, 6.04], [1.42, 5.01, 5.36], [8.17, 7.68, 4.38], [0.17, 7.62, 4.27], [7.33, 2.06, 1.83], [1.96, 5.27, 2.52], [2.31, 0.62, 0.56], [7.36, 5.5, 0.22], [7.02, 5.51, 4.35], [2.94, 1.82, 5.15], [7.94, 1.93, 3.16], [1.82, 1.26, 1.76], [2.76, 7.1, 1.05], [4.4, 2.41, 4.93], [4.76, 2.48, 1.55], [8.06, 2.89, 9.32], [0.76, 1.36, 4.3], [4.98, 3.49, 5.94], [6.24, 3.08, 1.53], [3.47, 0.92, 9.32], [6.5, 3.27, 0.0], [7.95, 6.88, 9.41], [6.72, 5.76, 5.81], [0.97, 5.45, 0.09], [9.34, 1.35, 3.15], [4.5, 1.85, 0.28], [8.89, 0.45, 0.99], [7.64, 6.48, 2.29], [3.48, 7.09, 9.38], [4.52, 4.79, 5.45], [9.21, 4.07, 2.55], [6.92, 5.49, 1.64], [0.49, 5.07, 6.54], [3.81, 2.61, 2.54], [0.08, 6.52, 6.68], [1.15, 3.82, 4.44], [0.55, 1.71, 6.95], [4.14, 3.3, 3.77], [0.93, 7.3, 5.63], [1.43, 8.6, 6.22], [6.98, 7.93, 8.78], [5.18, 8.64, 3.58], [1.92, 6.27, 5.15], [3.08, 5.54, 3.39], [6.95, 2.13, 6.88], [7.28, 4.48, 6.31], [8.77, 4.1, 6.31], [6.66, 8.69, 0.64], [1.54, 6.26, 1.35], [5.86, 1.56, 7.73], [5.6, 7.36, 8.39], [9.47, 1.84, 5.48], [0.41, 1.01, 1.98], [7.84, 8.85, 1.54], [2.95, 6.79, 4.22], [0.9, 7.74, 3.13], [3.27, 7.91, 2.17], [3.86, 4.6, 4.14], [8.08, 1.7, 0.75], [6.43, 3.41, 6.33], [5.02, 0.56, 7.32], [0.49, 7.47, 1.71], [4.58, 8.36, 2.25], [4.77, 7.68, 9.41], [8.28, 3.39, 3.66], [6.98, 4.26, 3.65], [7.57, 6.54, 3.65], [3.3, 6.58, 7.96], [1.9, 2.38, 4.13], [5.37, 8.35, 1.03], [5.61, 9.31, 6.18], [5.19, 4.96, 8.31], [6.3, 4.68, 9.02], [7.73, 8.58, 7.57], [2.38, 7.96, 3.39], [8.43, 7.39, 1.42], [7.06, 1.1, 4.03], [7.0, 9.15, 6.48], [0.97, 4.38, 3.04]], "Si": [[0.27, 9.4, 7.48], [7.77, 1.07, 5.63], [2.08, 0.04, 4.67], [0.85, 8.92, 0.17], [2.54, 1.84, 7.01], [3.96, 3.62, 7.72], [7.14, 8.89, 3.36], [8.61, 2.72, 7.59], [7.89, 7.18, 6.17], [5.35, 0.81, 4.54], [8.93, 4.39, 0.7], [2.04, 5.06, 8.01], [3.07, 8.25, 7.02], [4.48, 7.65, 5.15], [0.15, 6.85, 8.56]]}}, "density": {"method": "It's an input.", "g_per_cm3": 2.81}, "pressure": {"method": "The static pressure at that density, in r²SCAN+rVV10 by our DFT code.", "known_error": "It was within 1.5 GPa of VASP's in 19 films. It depends on the quench, and isn't a prediction of a deposited film's stress.", "gpa": 0.9}, "thermal_conductivity": {"method": "Calculated by the harmonic theory of Allen and Feldman, in r²SCAN+rVV10 without spin, by our plane-wave PAW DFT code. That relaxed the cell's atoms again at its volume, to 0.003 eV/Å, and found its force constants by perturbation theory, at 500 eV and the k-point (¼, ¼, ¼). They were interpolated to 4×4×4 wavevectors. The long-ranged forces of the Born charges are left out in this cell, where the filled and empty levels at that k-point, which may be a defect's, lie within 0.5 eV, and the levels there are smeared by 0.05 eV. A mode's diffusivity sums its couplings to the others by the heat flux, and we gave that sum's delta function a Gaussian's standard deviation of 2.5 meV, which is four spacings of the lower half of the modes. The modes have Bose–Einstein statistics, and the structure is frozen at every temperature. Anharmonicity, the long free paths of sound waves, any electrons' heat and a film's interfaces are left out.", "known_error": "It failed its check, and can read far too low. For 17 films of silicon nitride, silicon and carbon at room temperature, it gave a median 0.7 of the measured value, and 0.4 to 1.0 for eight in ten. It told them apart no better than one constant does. Hydrogenated silicon came out at a third of the measured value, and a bulk diamond-like carbon at under a tenth. Three carbon films read 0.8 to 1.5 at room temperature, and 0.4 to 0.9 at 100 K.", "cautions": ["Some of these results are doubtful; see the notes after them."], "at_300_k_w_per_m_k": 1.43, "along_x_y_and_z_at_300_k_w_per_m_k": [1.55, 1.23, 1.51], "by_temperature_w_per_m_k": {"100 K": 0.448, "150 K": 0.768, "200 K": 1.04, "250 K": 1.26, "300 K": 1.43, "400 K": 1.67, "500 K": 1.82, "600 K": 1.91}, "notes_on_the_results": {"cautions": ["In this cell, halving or doubling the Gaussian changes the value at 300 K by 11%.", "In this cell, halving or doubling the Gaussian changes the value at 100 K by 30%."]}}, "notes_on_the_results": {"remarks": ["1 of the 6 melts ended with crystallites or stacked layers, and is left out."]}, "run_times": ["r²SCAN+rVV10 relaxation, perturbation theory and Allen–Feldman sums in our DFT code (100 atoms): 282 s on 16 vCPUs (AMD EPYC)."]}